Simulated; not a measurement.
{"formula": "La2Au3Si3", "space_group": "Pmmn", "property": "relaxed structure and formation energy", "method": {"name": "r²SCAN", "program": "our DFT code", "known_error": "On alloys and other crystals with few anions or none in our tests, it missed measured formation enthalpies by 0.05 eV per atom and volumes by 1.5% on average. Its competing phases and elements may have used any of our builds. Put on one zero, their energies agreed within 0.13 meV per atom in nine of ten, but about one magnetic run in fifty ended in another state."}, "notes": ["A learned potential took the relaxation's first steps, and DFT finished it. No distortion of lower symmetry was looked for, except any that an order of spins or orbitals brings, so the crystal may be unstable against one.", "The values with spin–orbit coupling rest on a further run, with no atom moved. All the others leave it out. In our tests on six compounds, our DFT code and VASP differed by 0.01 eV per atom on average in the coupling's effect on the formation energy.", "The hull is built from a list of measured and predicted phases of these elements, in the same method. Most of those were relaxed by a learned potential and then loosely by DFT, which in a few left the potential's cell as it was.", "In our tests the cohesive energies of 22 transition metals missed by 0.4 eV per atom on average, and a compound carries its elements' errors in proportion.", "The states at the Fermi level are averaged over about 0.1 eV.", "A label such as La1 counts that element's sites, in the structure's order.", "The formation energy is relative to double hcp La, fcc Au and diamond Si.", "Our list of phases has no other structure of this formula, so none was compared."], "structure": {"origin_choice": 2, "cell": {"a": 4.345, "b": 4.366, "c": 17.716}, "sites": [["La", "2a", 0.25, 0.25, 0.143], ["La", "2b", 0.25, 0.75, 0.6432], ["Au", "2a", 0.25, 0.25, 0.5031], ["Au", "2a", 0.25, 0.25, 0.7814], ["Au", "2b", 0.25, 0.75, -0.0001], ["Si", "2a", 0.25, 0.25, 0.9203], ["Si", "2b", 0.25, 0.75, 0.2867], ["Si", "2b", 0.25, 0.75, 0.4211]], "relaxed_in": "r²SCAN", "before_relaxation": {"source": "a guess, made by putting other elements into another crystal's structure, and relaxing or resizing it with learned potentials", "space_group": "Pmmn", "origin_choice": 2, "cell": {"a": 4.317, "b": 4.345, "c": 17.768}, "sites": [["La", "2a", 0.25, 0.25, 0.1455], ["La", "2b", 0.25, 0.75, 0.6452], ["Au", "2a", 0.25, 0.25, 0.5007], ["Au", "2a", 0.25, 0.25, 0.7815], ["Au", "2b", 0.25, 0.75, 0.0015], ["Si", "2a", 0.25, 0.25, 0.9199], ["Si", "2b", 0.25, 0.75, 0.2869], ["Si", "2b", 0.25, 0.75, 0.4205]]}}, "values": {"formation_energy_eV_per_atom": -0.796, "energy_above_hull_meV_per_atom": 2, "cohesive_energy_eV_per_atom": 4.81, "band_gap_eV": 0.0, "states_at_fermi_level_per_eV_per_atom": 0.39, "unenhanced_sommerfeld_coefficient_mJ_per_K2_per_mol_of_atoms": 0.93, "density_g_per_cm3": 9.42, "volume_Å3_per_atom": 21.01, "magnetic_order": "none", "formation_energy_with_spin_orbit_eV_per_atom": -0.821, "band_gap_with_spin_orbit_eV": 0.0, "states_at_fermi_level_with_spin_orbit_per_eV_per_atom": 0.39, "dimensions_of_bonding": 3, "is_polar": false, "nearest_neighbours_Å": {"Si–Si": 2.38, "Au–Si": 2.46, "La–Au": 3.28, "La–Si": 3.28}, "neighbours": {"La1": "6 Si (4 at 3.28 and 2 at 3.35 Å) and 8 Au (2 at 3.34, 2 at 3.35 and 4 at 3.36 Å) [1 more Si at 3.95 Å]", "La2": "6 Au (2 at 3.28, 2 at 3.31 and 2 at 3.38 Å) and 8 Si (4 at 3.28 and 4 at 3.32 Å) [1 more Si at 3.93 Å]", "Au1 and Au3": "4 Si at 2.55 to 2.62 Å, 4 Au at 3.08 Å and 4 La at 3.31 to 3.38 Å", "Au2": "3 Si (1 at 2.46 and 2 at 2.48 Å) and 6 La (2 at 3.28 and 4 at 3.36 Å)", "Si1": "5 Au (1 at 2.46, 2 at 2.59 and 2 at 2.60 Å) and 4 La at 3.28 Å", "Si2": "1 Si at 2.38 Å, 2 Au at 2.48 Å and 6 La (4 at 3.32 and 2 at 3.35 Å)", "Si3": "1 Si at 2.38 Å, 4 Au (2 at 2.55 and 2 at 2.62 Å) and 4 La at 3.28 Å [1 more La at 3.93 Å]"}, "lowest_mixture_of_other_formulas": [{"formula": "La3Au4Si4", "space_group": "Immm", "share_of_atoms": 0.688, "formation_energy_eV_per_atom": -0.846, "structure_is_from": "OQMD"}, {"formula": "LaAu2Si2", "space_group": "I4/mmm", "share_of_atoms": 0.312, "formation_energy_eV_per_atom": -0.693, "structure_is_from": "the Materials Project"}], "energy_above_that_mixture_meV_per_atom": 2}, "notes_on_the_results": {"notes": ["The relaxed crystal is itself among the listed phases, one built by analogy with a form of La₂Pd₃Si₃.", "No lower state came from starting with parallel or opposed spins."]}, "run_times": {"relaxation_and_ground_state": ["The learned potential PET-MAD, first guess at the structure, which DFT may not use (16 atoms): 13 s on 4 vCPUs (AMD EPYC).", "Our DFT code, r²SCAN single point, 4 runs (16 atoms): from 13 s (112 k-points, light settings) to 24 s (30 k-points, spin-polarised) on 4 vCPUs (AMD EPYC), summing to 66 s.", "Our DFT code, r²SCAN single point, 9 runs: from 9 s (16 atoms, 98 k-points, spin-polarised, light settings) to 26 s (32 atoms, 56 k-points, spin-polarised, light settings) on 16 vCPUs (AMD EPYC), summing to 2.4 min.", "Our DFT code, r²SCAN relaxation (16 atoms, 140 k-points, 6 steps): 18 s on 16 vCPUs (AMD EPYC).", "Our DFT code, r²SCAN single point with band energies (16 atoms, 160 k-points, bands at 160 k-points): 20 s on 16 vCPUs (AMD EPYC).", "Our DFT code, r²SCAN single point with density of states (16 atoms, 50 k-points, 400-point k-mesh for the density of states): 12 s on 16 vCPUs (AMD EPYC).", "Our DFT code, r²SCAN+SOC single point with density of states (16 atoms, 50 k-points, 400-point k-mesh for the density of states): 55 s on 16 vCPUs (Intel Xeon).", "Together these used 72 vCPU-minutes."]}}